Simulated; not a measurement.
{"formula": "Sc2Te3", "space_group": "R-3", "property": "Seebeck coefficient against doping and temperature", "of": {"carriers": "holes"}, "method": {"name": "Boltzmann equation at a constant relaxation time, on r²SCAN's bands with spin–orbit coupling and without rVV10", "program": "The DFT code and BoltzTraP2 26.3.1", "known_error": "In our tests on 18 doped crystals with gaps under 1 eV in r²SCAN, it missed 76 measured coefficients by 24 μV/K in the median, and nine in ten by under 100."}, "notes": ["BoltzTraP2 interpolated the bands from 239 k-points that symmetry leaves distinct, and misses further points near the edges by about 1 meV.", "The undoped values hang on the gap, and the coefficient above all on the assumption that electrons and holes have the same relaxation time.", "Each mass is that of one parabolic band with as many holes and the same conductivity or Seebeck coefficient. Those are of the holes alone, and count the undoped crystal's own among them.", "The values without an axis are for grains of all orientations side by side.", "While one sign of carrier conducts, the coefficient depends on how the relaxation time changes with energy, and not on its length. The second set of values has scattering in proportion to the density of states, which in doped crystals missed measurements by more, nearly always falling short, and sometimes had the wrong sign.", "The highest power factor is sought among the dopings of 10¹⁷ to 10²¹ per cm³ that give the coefficient the carriers' own sign, and leave the Fermi level within 0.5 eV of the gap.", "Doping only moves the Fermi level in the static crystal's bands, which is crude at 10²¹ per cm³. Phonon drag and polarons are left out, and whether the crystal can be so doped or so heated isn't calculated.", "The remaining notes are on the crystal's structure and ground state.", "The ground state's two gaps alone don't show whether spin–orbit coupling has inverted the bands.", "Without spin–orbit coupling, a narrow gap in r²SCAN+rVV10 of a compound of Sb, Te, Hg or Tl can be too wide as well as too narrow.", "With spin–orbit coupling a gap in r²SCAN+rVV10 is usually too narrow, unless the bands are inverted, so it needn't be nearer the real one than the gap without."], "caution": "Some of these results are doubtful; see the notes after them.", "structure": {"cell": {"a": 7.14, "c": 20.356}, "sites": [["Sc", "3a", 0, 0, 0], ["Sc", "3b", 0, 0, 0.5], ["Sc", "6c", 0, 0, 0.1719], ["Te", "18f", -0.0012, 0.3382, 0.2501]], "relaxed_in": "r²SCAN+rVV10", "starting_structure": "a calculated one from the Open Quantum Materials Database"}, "values": {"net_doping_per_cm3": [1e+18, 1e+19, 1e+20, 1e+21], "seebeck_coefficient_microvolt_per_K": {"300 K": [273, 159, 52, null], "600 K": [124, 159, 100, null], "900 K": [102, 114, 128, null]}, "seebeck_coefficient_with_scattering_by_density_of_states_microvolt_per_K": {"300 K": [221, 89, 18, null], "600 K": [162, 137, 44, null], "900 K": [127, 121, 68, null]}, "seebeck_coefficient_by_axis_microvolt_per_K": {"a": {"300 K": [258, 153, 52, null], "600 K": [98, 144, 100, null], "900 K": [84, 98, 128, null]}, "c": {"300 K": [330, 178, 52, null], "600 K": [205, 203, 100, null], "900 K": [156, 159, 131, null]}}, "conductivity_over_relaxation_time_1e18_per_ohm_m_s": {"300 K": [0.16, 1.2, 9.5, null], "600 K": [1.4, 1.8, 9.0, null], "900 K": [4.0, 4.3, 8.9, null]}, "conductivity_over_relaxation_time_by_axis_1e18_per_ohm_m_s": {"a": {"300 K": [0.19, 1.4, 10, null], "600 K": [1.6, 2.0, 9.5, null], "900 K": [4.4, 4.7, 9.6, null]}, "c": {"300 K": [0.1, 0.93, 8.4, null], "600 K": [1.0, 1.5, 7.8, null], "900 K": [3.1, 3.4, 7.6, null]}}, "undoped_seebeck_coefficient_microvolt_per_K": {"300 K": 188, "600 K": 118, "900 K": 101}, "undoped_seebeck_coefficient_with_scattering_by_density_of_states_microvolt_per_K": {"300 K": 289, "600 K": 164, "900 K": 128}, "undoped_seebeck_coefficient_by_axis_microvolt_per_K": {"a": {"300 K": 153, "600 K": 91, "900 K": 82}, "c": {"300 K": 336, "600 K": 205, "900 K": 156}}, "undoped_conductivity_over_relaxation_time_1e18_per_ohm_m_s": {"300 K": 0.08, "600 K": 1.3, "900 K": 4.0}, "undoped_conductivity_over_relaxation_time_by_axis_1e18_per_ohm_m_s": {"a": {"300 K": 0.097, "600 K": 1.5, "900 K": 4.4}, "c": {"300 K": 0.046, "600 K": 0.98, "900 K": 3.1}}, "undoped_carriers_of_each_sign_per_cm3": {"300 K": 5e+17, "600 K": 1e+19, "900 K": 3.6e+19}, "fermi_level_below_the_valence_band_top_eV": {"300 K": [-0.02, 0.06, 0.22, null], "600 K": [0.01, 0.04, 0.2, null], "900 K": [0.06, 0.07, 0.18, null]}, "conductivity_mass_in_electron_masses": {"300 K": [0.22, 0.23, 0.3, null], "600 K": [0.26, 0.26, 0.31, null], "900 K": [0.31, 0.31, 0.34, null]}, "seebeck_mass_in_electron_masses": {"300 K": [0.27, 0.31, 0.38, null], "600 K": [0.34, 0.35, 0.39, null], "900 K": [0.39, 0.39, 0.41, null]}, "highest_power_factor_over_relaxation_time_1e10_W_per_m_K2_s": {"300 K": 3.3, "600 K": 9.1, "900 K": 16}, "doping_at_that_power_factor_per_cm3": {"300 K": 2e+19, "600 K": 7e+19, "900 K": 2e+20}, "seebeck_coefficient_at_that_power_factor_microvolt_per_K": {"300 K": 114, "600 K": 115, "900 K": 104}, "gap_of_these_bands_eV": 0.21}, "ground_state": {"method": "r²SCAN+rVV10", "program": "dft", "energy_above_hull_meV_per_atom": 0, "magnetic_order": "none"}, "notes_on_the_results": {"notes": ["The undoped crystal's own electrons and holes change the coefficient by 10 μV/K or more up to 10¹⁸ per cm³ at 300 K, up to 10¹⁹ at 600 K and up to 10²⁰ at 900 K, and the second set's often at heavier doping and lower temperature too. Those values hang on the gap, and on giving electrons and holes the same relaxation time. r²SCAN usually makes a gap too narrow. HSE06 gives these bands a gap of 0.56 eV.", "The bands have a gap of 0.21 eV, against a gap of 0.52 eV without spin–orbit coupling.", "Within 0.3 eV of their top, the valence bands have maxima at Γ (one valley) and at Γ (one valley, 0.04 eV lower).", "A null Seebeck coefficient at one doping is where the Fermi level would lie over 0.5 eV beyond the gap, which wasn't calculated."]}, "run_times": {"this_property": ["r²SCAN single point, 2 runs (10 atoms): 6 s (50 k-points) and 11 s (162 k-points) on 4 vCPUs (AMD EPYC).", "r²SCAN single point with band energies (10 atoms, 98 k-points, bands at 89 k-points): 10 s on 16 vCPUs (AMD EPYC).", "r²SCAN single point with band energies, 2 runs (10 atoms, 98 k-points): 10 s (bands at 31 k-points) and 11 s (bands at 19 k-points) on 4 vCPUs (AMD EPYC).", "r²SCAN+SOC single point with band energies, 4 runs (10 atoms, 4×4×4 k-mesh): from 9 s (bands at 4 k-points) to 30 s (bands at 125 k-points) on 16 vCPUs (AMD EPYC), summing to 74 s.", "BoltzTraP2, band interpolation and Boltzmann transport (10 atoms, 9 bands, 239 irreducible k-points): 20 s on 4 vCPUs (AMD EPYC).", "BoltzTraP2, band interpolation and search for valleys (10 atoms, 9 bands, 239 irreducible k-points): 13 s on 4 vCPUs (AMD EPYC).", "Together these used 27 vCPU-minutes."]}}